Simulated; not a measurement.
{"formula": "TlCrMo2O8", "space_group": "P-3m1", "property": "relaxed structure and formation energy", "method": {"name": "r²SCAN+U (U = 1 eV on Cr and 2.7 eV on Mo)", "program": "our DFT code", "known_error": "On oxides and halides with a U in our tests, it missed measured formation enthalpies by 0.03 eV per atom and volumes by 1% on average. Its competing phases and elements may have used any of our builds. Put on one zero, their energies agreed within 0.13 meV per atom in nine of ten, but about one magnetic run in fifty ended in another state."}, "notes": ["The values with spin–orbit coupling rest on a further run, with no atom moved and the spins started along c. All the others leave it out. In our tests on six compounds, our DFT code and VASP differed by 0.01 eV per atom on average in the coupling's effect on the formation energy.", "The hull is built from a list of measured and predicted phases of these elements, in the same method. Most of those were relaxed by a learned potential and then loosely by DFT, which in a few left the potential's cell as it was.", "The energies of the metals with a U, and of O₂, F₂ and Cl₂, each have a shift that is fitted to measured formation enthalpies.", "A label such as O1 counts that element's sites, in the structure's order.", "The formation energy is relative to hcp Tl, Cr's fitted energy, Mo's fitted energy and O₂'s fitted energy.", "Its gap is called direct or indirect in the zone of the magnetic cell, which is twice as large as the crystal's primitive cell and folds its bands.", "In our tests on oxides, the gap in r²SCAN with a U missed measured ones by 0.5 eV on average, and was about as often too wide as too narrow.", "r²SCAN+U can choose the wrong magnetic order, or give one to a crystal that really has none."], "structure": {"cell": {"a": 5.663, "c": 7.339}, "sites": [["Tl", "1a", 0, 0, 0], ["Cr", "1b", 0, 0, 0.5], ["Mo", "2d", "1/3", "2/3", 0.2668], ["O", "2d", "1/3", "2/3", 0.0319], ["O", "6i", 0.161, 0.839, 0.3425]], "relaxed_in": "r²SCAN+U (U = 1 eV on Cr and 2.7 eV on Mo)", "before_relaxation": {"source": "a calculated one from the Open Quantum Materials Database", "space_group": "P-3m1", "cell": {"a": 5.683, "c": 7.194}, "sites": [["Tl", "1a", 0, 0, 0], ["Cr", "1b", 0, 0, 0.5], ["Mo", "2d", "1/3", "2/3", 0.2583], ["O", "2d", "1/3", "2/3", 0.0152], ["O", "6i", 0.1604, 0.8396, 0.3367]]}}, "values": {"formation_energy_eV_per_atom": -1.941, "energy_above_hull_meV_per_atom": 6, "band_gap_eV": 2.97, "gap_is_direct": false, "least_direct_gap_eV": 3.03, "density_g_per_cm3": 4.69, "volume_Å3_per_atom": 16.99, "magnetic_order": "antiferromagnetic", "kind_of_order_is_decided_in_this_method": true, "net_moment_μB_per_formula_unit": 0.0, "formation_energy_with_spin_orbit_eV_per_atom": -1.923, "band_gap_with_spin_orbit_eV": 2.95, "dimensions_of_bonding": 3, "is_polar": false, "nearest_neighbours_Å": {"Mo–O": 1.72, "Cr–O": 1.96, "Tl–O": 2.97}, "neighbours": {"Tl": "12 O (6 at 2.97 and 6 at 3.28 Å)", "Cr": "6 O at 1.96 Å [CrO₆ octahedron]", "Mo": "4 O (1 at 1.72 and 3 at 1.78 Å) [MoO₄ tetrahedron]", "O1": "1 Mo at 1.72 Å and 3 Tl at 3.28 Å", "O2": "1 Mo at 1.78 Å, 1 Cr at 1.96 Å (Mo–O–Cr 162°) and 1 Tl at 2.97 Å"}, "shortest_distances_of_other_pairs_Å": {"Tl–Cr": 3.67, "Cr–Mo": 3.69, "Tl–Mo": 3.81}, "lowest_mixture_of_other_formulas": [{"formula": "Tl2Mo4O13", "space_group": "Pbca", "share_of_atoms": 0.792, "formation_energy_eV_per_atom": -1.82, "structure_is_from": "the Materials Project"}, {"formula": "Cr2O3", "space_group": "R-3c", "share_of_atoms": 0.208, "formation_energy_eV_per_atom": -2.375, "structure_is_from": "the Materials Project"}], "energy_above_that_mixture_meV_per_atom": -5}, "notes_on_the_results": {"notes": ["DFT reaches this structure both by itself and after a learned potential has taken the relaxation's first steps. No distortion of lower symmetry was looked for, except any that an order of spins or orbitals brings, so the crystal may be unstable against one.", "Through its 12 O, Tl shares faces with 2 Cr, and edges with 6 Tl and 6 Mo. Through its 6 O, Cr shares faces with 2 Tl, and corners with 6 Mo. Through its 4 O, Mo shares edges with 3 Tl, and corners with 3 Cr.", "The crystal lies 6 meV per atom above another structure of this formula, one from the Materials Project in space group Pnma. That structure has a formation energy of −1.947 eV per atom and 15.5 Å³ per atom, and is listed with 48 atoms in its primitive cell. On its own mesh of k-points, that structure's gap is 2.8 eV in r²SCAN+U (a full calculation may find another magnetic order, and a gap that differs by about 1 eV). The Materials Project or the COD lists a sample in that space group.", "Occupations of the d shells' natural orbitals, out of 1 for each spin, with U = 1 eV on Cr and 2.7 eV on Mo: Cr, majority 0.97, 0.96 × 2, 0.28 × 2 and minority 0.23 × 2, 0.09 × 3; Mo, 0.41 × 2, 0.40, 0.39, 0.38 in both spins."]}, "run_times": {"relaxation_and_ground_state": ["The learned potential PET-OMat, first guess at the structure, which DFT may not use (12 atoms): 7 s on 4 vCPUs (AMD EPYC).", "Our DFT code, r²SCAN+U single point, 8 runs: from 7 s (12 atoms, 48 k-points, spin-polarised) to 37 s (24 atoms, 24 k-points, spin-polarised, light settings) on 4 vCPUs (Intel Xeon), summing to 2.0 min.", "Our DFT code, r²SCAN+U relaxation, 2 runs (12 atoms, spin-polarised): 25 s (36 k-points, 5 steps) and 32 s (48 k-points, 8 steps) on 4 vCPUs (Intel Xeon).", "Our DFT code, r²SCAN+U relaxation, 3 runs (spin-polarised): from 8 s (12 atoms, 240 k-points, 2 steps) to 46 s (24 atoms, 144 k-points, 4 steps) on 16 vCPUs (Intel Xeon), summing to 64 s.", "Our DFT code, r²SCAN+U single point with band energies, 3 runs (24 atoms, spin-polarised): from 17 s (24 k-points, bands at 11 k-points) to 59 s (144 k-points, bands at 75 k-points) on 16 vCPUs (Intel Xeon), summing to 2.1 min.", "Our DFT code, r²SCAN+U+SOC single point with band energies (24 atoms, 24 k-points, bands at 11 k-points): 1.9 min on 16 vCPUs (Intel Xeon).", "Together these used 94 vCPU-minutes."]}}